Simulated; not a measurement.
{"formula": "RhCmO3", "space_group": "Pnma", "property": "electric field gradients and quadrupole couplings", "method": {"name": "r²SCAN", "program": "dft", "known_error": "In our tests on 74 crystals, none a known magnet or with a U, 83 quadrupole couplings lay typically 10% from the measured ones, but small ones can be far off, and in four salts with nearly degenerate d orbitals Fe's Mössbauer splittings were mostly 1.6 to 3 times too large."}, "notes": ["The gradients are for atoms at rest. Vzz is the tensor's principal value of largest size. A coupling is the size of eQVzz/h, for the isotope's tabulated quadrupole moment Q (Stone, IAEA, INDC(NDS)-0833, 2021). A site's number counts its element's sites in the structure's order.", "Spin–orbit coupling is left out, which can move the gradients at and beside Cm. In our tests it moved some heavy elements' by next to nothing, and Bi's in Bi₂Se₃ by over half.", "The gradients are those of the magnetic state, whose order, uneven filling of the orbitals or slight distortion can give a site a gradient or an asymmetry that the structure's symmetry forbids. Where it makes a site's atoms differ, the largest is given. An NQR line leaves out the hyperfine field of that order, which would split it.", "The remaining notes are on the crystal's structure and ground state.", "Nearly all the compounds of Cm from which the hull is built are copies of like elements' compounds, so a missing competing phase is likelier than usual.", "With spin–orbit coupling a gap in r²SCAN is usually too narrow, so it needn't be nearer the real one than the gap without.", "r²SCAN can choose the wrong magnetic order, or give one to a crystal that really has none."], "structure": {"cell": {"a": 5.817, "b": 7.754, "c": 5.344}, "sites": [["Rh", "4a", 0, 0, 0], ["Cm", "4c", 0.0767, 0.25, 0.475], ["O", "4c", 0.4627, 0.25, 0.615], ["O", "8d", 0.1946, 0.5544, 0.6834]], "relaxed_in": "r²SCAN", "starting_structure": "a guess, made by putting other elements into another crystal's structure, with its cell estimated from like compounds, by learned potentials and a fit to DFT's volumes"}, "values": {"sites": {"Rh": {"Vzz_1e21_V_per_m2": -3.06, "asymmetry": 0.6}, "Cm": {"Vzz_1e21_V_per_m2": null}, "O1": {"Vzz_1e21_V_per_m2": 10.4, "asymmetry": 0.55, "Vzz_axis": "along b", "isotope": "17O", "quadrupole_coupling_size_MHz": 6.41, "highest_NQR_line_MHz": 1.83}, "O2": {"Vzz_1e21_V_per_m2": 11.1, "asymmetry": 0.28, "Vzz_axis": "at 17° to its shortest bond (to Rh)", "isotope": "17O", "quadrupole_coupling_size_MHz": 6.87, "highest_NQR_line_MHz": 2.03}}}, "ground_state": {"method": "r²SCAN", "program": "dft", "energy_above_hull_meV_per_atom": 0, "magnetic_order": "antiferromagnetic"}, "notes_on_the_results": {"notes": ["In 10²¹ V/m², Vzz comes out as −27.7 (asymmetry 0.21) at Cm. That isn't given as a value, since the f shell may be partly filled, and this calculation can't be relied on for which of its orbitals are filled.", "By Löwdin's projections, O1's p orbital along the axis of Vzz holds 1.49 electrons, and the two across it 1.71 each on average; O2's p orbital along the axis of Vzz holds 1.48 electrons, and the two across it 1.72 each on average. These counts move charge from anions to cations, so they compare only between sites with like neighbours, and to about 0.03 electron. In our tests such counts followed large changes of a gradient, but not always those of about 10%.", "The remaining notes are on the crystal's structure and ground state.", "At its size, the gap in r²SCAN is typically 20 to 40% too narrow, by our tests, and can be under half the real one."]}, "run_times": {"this_property": ["r²SCAN single point with electric field gradients (20 atoms, 160 k-points, spin-polarised): 60 s on 16 vCPUs (Intel Xeon).", "r²SCAN single point (20 atoms, 160 k-points, spin-polarised): 98 s on 16 vCPUs (Intel Xeon).", "Together these used 42 vCPU-minutes."]}}